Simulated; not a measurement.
{"formula": "Cd2SeS", "space_group": "P-4m2", "property": "doping limits", "method": {"name": "r²SCAN+rVV10 supercells of the charged native defects, at one k-point, corrected for their size, and set against HSE06's band edges", "program": "VASP 6.6.1, with our DFT code for the band edges and the permittivity, and pydefect 0.10.1 for the correction", "known_error": "Where two crystals' limits differed by 0.75 eV or more, the one with the lower value had reached the higher measured carrier density in 26 of 26 p-type pairs, mostly against three oxides, and 36 of 47 n-type ones, and in wide gaps the limits can be too hopeful by 0.7 eV or more."}, "notes": ["The limits are from vacancies of Cd, Se and S; interstitial Cd, Se and S; the antisites S on Cd, Se on Cd, Cd on S and Cd on Se. Net charges are in brackets, with any spin. With its electrons paired, each is taken at its usual charges, or, if it has none, at growing charges of both signs, up to one that is too great for it, and beyond 4 only as far as its ions' full charges lead. Unpaired electrons are tried where one of those states has a level for them. A listed state needn't be the defect's stable one anywhere in the gap, and at a high charge may include carriers that the host traps beside it. The supercell has 48 atoms, and its images lie 11.2 Å apart. There, at one mean-value k-point, away from Γ, VASP relaxed 48 defect structures with PBEsol, and then, with r²SCAN+rVV10, each defect's best at each charge that it held. A relaxation stops, often at its first step in the second functional, once it is predicted to gain under 4 meV more in the first or 8 meV in the second, and that gain is counted. One that runs out of steps may have up to 50 meV left. The size correction (after Kumagai and Oba) uses a static permittivity of 9.4.", "A limit is the Fermi level at which the first of these native defects costs nothing, and says nothing of whether a dopant dissolves or is shallow.", "The remaining notes are on the crystal's structure and ground state.", "The gap in r²SCAN+rVV10 is typically 20 to 30% too narrow, by our tests."], "caution": "Some of these results are doubtful; see the notes after them.", "structure": {"cell": {"a": 4.226, "c": 5.973}, "sites": [["Cd", "2g", 0, 0.5, 0.2621], ["Se", "1a", 0, 0, 0], ["S", "1c", 0.5, 0.5, 0.5]], "relaxed_in": "r²SCAN+rVV10", "starting_structure": "a calculated one from the Open Quantum Materials Database"}, "values": {"host_band_gap_eV": 1.76, "p_type_limit_above_valence_band_eV": -0.16, "n_type_limit_below_conduction_band_eV": -0.92, "growth_for_these_limits": "the best for each doping"}, "ground_state": {"method": "r²SCAN+rVV10", "program": "our DFT code", "energy_above_hull_meV_per_atom": 7, "magnetic_order": "none"}, "notes_on_the_results": {"notes": ["Aligned by the mean electrostatic potential, HSE06's valence-band top lies 0.31 eV below r²SCAN+rVV10's, and its conduction-band bottom 0.25 eV above r²SCAN+rVV10's, whose gap is 1.20 eV with the supercell's settings. The chemical potentials are bounded by the crystal's competing phases, calculated in our DFT code with r²SCAN+rVV10 at 0 K. Any lower form of its own formula is ignored. These energies put the crystal 7 meV per atom above its competing phases of other formulas, which is within the functional's error, so it is taken as level with them, which narrows the chemical potentials' range or fixes them.", "p-type limit: −0.16 eV, counted from the valence-band top into the gap, and so inside the band. Only with the Fermi level there would interstitial Cd (2+) cost nothing. By HSE06's edges that is too near the edge to tell whether p-type doping is hindered. This is with chemical potentials, counted from the elements at 0 K, of −1.45 eV for Cd, 0.00 eV for Se and −0.12 eV for S, in equilibrium with elemental Se, solid CdS from the Materials Project and solid CdSe from the Materials Project.", "In that growth, with the Fermi level at the valence-band top, the formation energies, in the order in which the donors would pin it, are 0.31 eV for interstitial Cd (2+), 0.78 eV for the S vacancy (2+), 0.92 eV for Se on Cd (2+), 0.94 eV for the Se vacancy (2+), 2.43 eV for Cd on S (4+), 2.66 eV for Cd on Se (4+), 2.46 eV for Cd on S (3+, spin 1/2), 1.69 eV for S on Cd (2+), 2.58 eV for Cd on Se (3+, spin 1/2), 1.09 eV for Se on Cd (+, spin 1/2), 2.37 eV for Cd on S (2+), 2.47 eV for Cd on Se (2+), 1.69 eV for S on Cd (+, spin 1/2) and 3.76 eV for Cd on S (+, spin 1/2). Where a defect costs more at a greater charge, by these energies it never takes that charge with the Fermi level in the gap. Interstitial Cd (2+) has 2 S at 2.56 Å and 2 Se at 2.64 Å.", "n-type limit: −0.92 eV, counted from the conduction-band bottom into the gap, and so inside the band. Only with the Fermi level there would the Cd vacancy (2−) cost nothing. This is with chemical potentials, counted from the elements at 0 K, of 0.00 eV for Cd, −1.45 eV for Se and −1.57 eV for S, in equilibrium with elemental Cd, solid CdS from the Materials Project and solid CdSe from the Materials Project.", "In that growth, with the Fermi level at the conduction-band bottom, the formation energies, in the order in which the acceptors would pin it, are 1.84 eV for the Cd vacancy (2−), 2.12 eV for the S vacancy (2−), 2.49 eV for the Se vacancy (2−), 1.68 eV for the S vacancy (−, spin 1/2), 1.72 eV for the Se vacancy (−, spin 1/2), 3.46 eV for Cd on S (2−), 7.52 eV for Cd on S (4−), 3.86 eV for interstitial S (2−), 3.93 eV for Cd on Se (2−), 4.56 eV for interstitial Se (2−), 2.73 eV for Cd on S (−, spin 1/2), 2.74 eV for Cd on Se (−, spin 1/2), 2.98 eV for the Cd vacancy (−, spin 1/2), 3.81 eV for interstitial S (−, spin 1/2) and 4.29 eV for interstitial Se (−, spin 1/2). Where a defect costs more at a greater charge, by these energies it never takes that charge with the Fermi level in the gap. Around the Cd vacancy (2−), its 2 nearest S (at first 2.55 Å away) move about 0.1 Å inwards, and its 2 nearest Se (at first 2.63 Å away) move about 0.3 Å inwards.", "S on Cd (4+), S on Cd (3+), Se on Cd (4+) and Se on Cd (3+) are left out, since each doesn't hold that charge here, and takes electrons from the valence band or from distant atoms. Cd on S (3−), Cd on Se (4−) and Cd on Se (3−) are left out, since each doesn't hold that charge here, and gives electrons to the conduction band or to distant atoms. Whether a defect holds a charge was tested only in PBEsol or r²SCAN, so a state that is left out might be held with the Fermi level between r²SCAN's band edge and HSE06's. Both limits lie beyond r²SCAN's own band edges, so such a state could pin the Fermi level sooner. A hole or an electron in a wide orbital that is made of a band's own states is taken to move with that band's edge from r²SCAN to HSE06. The formation energies above include that change, which is 0.31 eV for the Cd vacancy (−, spin 1/2), 0.51 eV for Cd on S (4−), 0.51 eV for Cd on Se (2−) and 0.25 eV for Cd on Se (−, spin 1/2). Far inside a band, a charge state that wasn't calculated can form first. So may one that the defect doesn't hold at the band's edge. Such a limit can therefore be too hopeful, by up to about 1 eV."]}, "run_times": {"this_property": ["Our DFT code, r²SCAN single point, 2 runs (4 atoms): 4 s (96 k-points) and 8 s (392 k-points) on 4 vCPUs (AMD EPYC).", "Our DFT code, r²SCAN single point with band energies, 2 runs (4 atoms, 96 k-points): 6 s (bands at 3 k-points) and 7 s (bands at 78 k-points) on 4 vCPUs (AMD EPYC).", "Our DFT code, HSE06 single point with band energies (4 atoms, 245 k-points, bands at 1 k-point): 75 s on 16 vCPUs (Intel Xeon).", "Our DFT code, r²SCAN single point with band energies (4 atoms, 245 k-points, bands at 4 k-points): 10 s on 4 vCPUs (Intel Xeon).", "Our DFT code, r²SCAN DFPT Γ-point phonons, permittivity and Born charges with their ground state (4 atoms, 216 k-points, 1,000-point k-mesh for the density and further k-points of its own for the field's response): 3.3 min on 4 vCPUs (Intel Xeon).", "pydefect, finite-size charge corrections, 77 runs: 2 to 3 s each on 4 vCPUs, summing to 2.8 min.", "Its runs, timed or not, include those on the perfect crystal, and any on an element, but not those behind its hull of competing phases."]}}